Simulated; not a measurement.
{"formula": "Sr3NiC4", "space_group": "C2/m", "property": "orbital make-up of the electronic states", "method": {"name": "r²SCAN, with Löwdin's projections of the states", "program": "our DFT code", "known_error": "In our tests on 61 crystals, our DFT code and VASP agreed within 0.05 eV on a centre and 1 point on a share nine times in ten, but another choice of orbitals often changes a share by 10 to 60% of itself, and typically moves a centre by 0.1 eV, or by 0.3 for an early metal's d and 0.7 for a metal's p."}, "notes": ["Our DFT code projects the states on free atoms' orbitals, made orthogonal by Löwdin's method, and our own script averages over energy, so counts and shares are approximate.", "A shell's centre is the mean energy of the middle 80% of its filled states, over all its element's atoms, and its marks are the means around their 10% and 90% points. Its count includes its share of the bonds, so a formally empty shell has one too.", "Energies are from the Fermi level, and states are counted down to −12 eV, or −17 for C 2p. A shell may have gaps between its marks, so its centre is a mean and needn't be a level. Weight in a distant band can pull a mark far out, and the centre too.", "Densities of states are of both spins, and are converged to about 5%, except beside narrow peaks and in dips. Those at the Fermi level are averaged over about 0.1 eV, so beside a steep edge they take in its tail.", "The rest of the states lies in shells that aren't named, such as most elements' outer s, or in no orbital, as between the atoms. Most metals' empty p shells aren't projected on, so their neighbours' counts and shares take in part of that weight.", "The empty d shell of Sr is projected on for the shares, and not for the counts.", "The d shell of Sr is wide enough to take in part of the neighbours' states, so its weight at the Fermi level can be too high."], "structure": {"cell": {"a": 16.243, "b": 3.852, "c": 4.704, "beta": 100.73}, "sites": [["Sr", "2a", 0, 0, 0], ["Sr", "4i", 0.1727, 0, 0.7099], ["Ni", "2d", 0, 0.5, 0.5], ["C", "4i", 0.3438, 0, 0.789], ["C", "4i", 0.4082, 0, 0.6598]], "relaxed_in": "r²SCAN", "starting_structure": "a calculated one from the Alexandria database"}, "values": {"filled_shells": {"Ni 3d": {"electrons_per_atom": 8.9, "centre_eV": -2.3, "lower_mark_eV": -4.5, "upper_mark_eV": -1.8}, "C 2p": {"electrons_per_atom": 3.5, "centre_eV": -4.86, "lower_mark_eV": -9.6, "upper_mark_eV": -2.0}}, "states_at_the_fermi_level_per_eV_per_atom": 0.36, "mean_states_per_eV_per_atom_in_ranges_from_the_fermi_level": {"−1.5 to 0 eV": 0.17, "−0.3 to 0 eV": 0.32, "0 to 0.3 eV": 0.36, "0 to 1.5 eV": 0.39}, "shares_at_the_fermi_level_percent": {"Sr 4d": 46, "C 2p": 37, "Ni 3d": 3, "the rest": 13}, "states_at_the_fermi_level_per_eV_per_atom_of_its_element": {"Sr 4d": 0.44, "Ni 3d": 0.098, "C 2p": 0.27}}, "ground_state": {"method": "r²SCAN", "program": "our DFT code", "energy_above_hull_meV_per_atom": 25, "magnetic_order": "none"}, "notes_on_the_results": {"notes": ["Within 1.5 eV of the Fermi level the density of states, per eV and atom and averaged over about 0.1 eV, is highest (0.70) at +1.30 eV. Within 1.5 eV of the Fermi level it is lowest (0.019) at −1.40 eV."]}, "run_times": {"this_property": ["Our DFT code, r²SCAN single point with density of states, 2 runs (8 atoms, 800 k-points, 4,536-point k-mesh for the density of states): 50 to 51 s each on 16 vCPUs (AMD EPYC).", "Of these, the runs added for the analysis of the shells (methods run: r²SCAN) used 13 vCPU-minutes.", "Of these, the runs added for the analysis of the Fermi level (methods run: r²SCAN) used 14 vCPU-minutes.", "A calculation may also rest on runs that weren't added for it."]}}